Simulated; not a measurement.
{"step": "SiH3Cl* → SiH2Cl* + H*", "covered_by": "CH3*, 6 in the cell, or 3.8 a nm²", "face": "PtSi(011)", "about": "Part of a network of reactions for the thermal atomic layer deposition of PtSi on itself. The slab was cut from the crystal at rev-vdW-DF2's lattice (a = 5.657, b = 3.626, c = 5.967 Å), and is 8.2 Å thick, with its lowest 50% of atoms held and Si outermost. In rev-vdW-DF2 it had the lowest surface energy of 37 endings of 9 low-index faces that aren't polar, each in its smallest cell, at chemical potentials midway between those of the film's equilibria with its two neighbouring solids. In rev-vdW-DF2's tests of this slab with Cl, CO and an adatom, a finer k-mesh than the energies' moved an energy of adsorption by up to 0.02 eV (1.4%), and more held layers by 0.11 eV (9.7%), where the percentages are of those energies' mean size.", "method": "Plane-wave PAW DFT in our DFT code. rev-vdW-DF2 made the structures and vibrations, from starts that learned potentials proposed, and r²SCAN+rVV10, optB88-vdW and RPBE are single points on those structures. optB88-vdW is close kin to rev-vdW-DF2, so their agreement shows little. RPBE has no dispersion, so it binds large fragments too weakly, to the slab and to each other. A star marks what is adsorbed. Energies are electronic, with no zero-point energy unless they say so. PET-MAD ran with D3 dispersion. The slab is Pt48Si48, with its lowest 48 atoms held, in a cell of 1.58 nm² by 25 Å, with a dipole correction. Its k-mesh is 2×2 shifted for structures and 2×2 shifted for energies, which are extrapolated from a Gaussian smearing of 0.2 eV. Each energy had a search for lower electronic states. rev-vdW-DF2's also tested for a magnet, and the other methods have spin only where it found one. In a bond or a structure the slab's atoms are marked (s) and the layer's (l), and z is from the slab's highest atom under the layer alone. Atoms count as bonded within 1.22 times the sum of their covalent radii plus 0.1 Å, and hollows of different stacking aren't told apart. Wavenumbers are with the slab held still, so by the reduced mass the stretch of a bond to one of its atoms is too low, by up to about half where that atom is much the lighter. The layer is held still too, so the stretch of a heavy atom's bond to one of its light atoms can be several times too low. The layer's copies are spectators, and whatever the equation names is added to them. Every structure has that same count, which stay whole on the slab but are arranged anew, and its energy is taken against the layer alone, as its own search arranged it, which needn't be the lowest way. What is added can squeeze the spectators into the rest of a small cell, which can cost more than on a wide face at this coverage. Only a metal atom that is added, bare or in a complex, may bond to spectators, and not if one of its ligands is their like. Any other bond to one counts as another species, and so as another step. Whether such a layer would form, or last at a process's temperature, isn't tested here. Each reactant and product is at its lowest found, in a cell of its own with the whole layer. But SiH3Cl* was sought by landing the free molecule, so a lower form may lie behind a barrier. A path may pass through such a form, and the values still count from the given one.", "the_layer_alone_in_rev-vdW-DF2": {"copies_by_their_bonds": {"C to 1 Si": 6}}, "search": "The learned potential PET-MAD began 18 scans and 40 guesses with the bonds half made, tried tops in 112 further arrangements of the spectators, and refined the lowest. A further search put DFT's top on the clean face among the spectators. DFT tried only the lowest few paths, and a lower one may exist. Moves between sites, of the spectators too, are taken to be faster than the step.", "known_errors": ["Against 15 barriers of small molecules on Ru, Rh, Ir and NiAl, derived from measurements (three are those of functionals that match molecular beams, one of them RPBE), the mean absolute error was 0.41 eV (46% of the mean size) in rev-vdW-DF2, 0.50 (55%) in r²SCAN+rVV10, 0.35 (39%) in optB88-vdW and 0.16 (18%) in RPBE. On average rev-vdW-DF2 put the 7 from the gas 0.56 eV (77%) too low, the 5 splittings on the surface 0.29 eV (31%) too low and the 3 recombinations 0.28 eV (22%) too high. In rev-vdW-DF2, 29 differences between them of over 0.2 eV (0.87 on average) were 58% off, and 86% had the right sign. So rev-vdW-DF2 missed our pass mark (0.2 eV and 25%, with differences under 50% off and 85% right in sign). RPBE met it. Trends between faces are barely tested. No measured case had a halogen, a precursor or a large ligand, or was on Mo or a silicide.", "That check is of clean faces. Among spectators only two values were checked, water's binding among O on Ru and CO's barrier to burning among O on Rh (with 0.44 of a layer, against the measured 0.5), and the mean absolute error was 0.18 eV (20% of the mean size) in rev-vdW-DF2, 0.33 (37%) in r²SCAN+rVV10, 0.18 (21%) in optB88-vdW and 0.27 (30%) in RPBE. These are too few for a pass.", "A lower arrangement may exist. A fragment that is no step's reactant has seldom had such a start.", "Of 161 random states and tops on covered faces, a search twice as long from another seed found one lower by over 0.1 eV for 29 (18%), by 1.12 eV at most, and only a higher one for 25. It found one for 1 of the 2 that had none.", "In 14 random cases with no spin in the narrower cells, VASP's r²SCAN+rVV10 gave the saddles' heights over their two ends within 0.008 eV of this program's on average (1.0% of their mean size), and 0.04 eV at worst."], "outcome": "The top is a saddle that was converged on DFT's forces, with a negative curvature along its mode. DFT relaxations from its two sides gave the structures before and after it. Those could stop at 0.05 eV/Å, so either may be a shelf and no true minimum.", "top_above_the_reactants_eV": {"covered": {"rev-vdW-DF2": 0.23, "r²SCAN+rVV10": 0.18, "optB88-vdW": 0.31, "RPBE": 0.17, "range": "0.14 eV, 63% of their mean size (0.13 eV without RPBE)"}, "clean": {"rev-vdW-DF2": 0.33, "r²SCAN+rVV10": 0.29, "optB88-vdW": 0.4, "RPBE": 0.37}}, "top_above_the_free_molecule_eV": {"covered": {"rev-vdW-DF2": -0.13, "r²SCAN+rVV10": -0.2, "optB88-vdW": -0.15, "RPBE": 0.39, "range": "0.59 eV, 271% of their mean size (0.07 eV without RPBE)", "signs": "differ, but only by RPBE's"}, "clean": {"rev-vdW-DF2": 0.01, "r²SCAN+rVV10": -0.06, "optB88-vdW": 0.0, "RPBE": 0.56}}, "top_above_the_products_eV": {"covered": {"rev-vdW-DF2": 1.52, "r²SCAN+rVV10": 1.75, "optB88-vdW": 1.53, "RPBE": 1.39, "range": "0.36 eV, 23% of their mean size (0.23 eV without RPBE)"}, "clean": {"rev-vdW-DF2": 1.64, "r²SCAN+rVV10": 1.88, "optB88-vdW": 1.64, "RPBE": 1.72}}, "reaction_energy_eV": {"covered": {"rev-vdW-DF2": -1.29, "r²SCAN+rVV10": -1.57, "optB88-vdW": -1.22, "RPBE": -1.22, "range": "0.35 eV, 26% of their mean size (0.35 eV without RPBE)", "signs": "agree"}, "clean": {"rev-vdW-DF2": -1.31, "r²SCAN+rVV10": -1.59, "optB88-vdW": -1.24, "RPBE": -1.35}}, "rise_of_the_top_from_the_clean_face_eV": {"rev-vdW-DF2": -0.14, "r²SCAN+rVV10": -0.14, "optB88-vdW": -0.15, "RPBE": -0.16, "range": "0.02 eV, 14% of their mean size (0.01 eV without RPBE)", "signs": "agree"}, "rates": {"about": "By transition-state theory, at kT/h over the highest in free energy of the top and the two sides, with no tunnelling, diffusion or count of equivalent paths. Where two fragments meet, a constant is per site, and is to be multiplied by both coverages. The adsorbate's atoms vibrate harmonically on a rigid slab, with imaginary modes and those under 50 cm⁻¹ raised to that, which understates the entropy of what is loosely bound. They leave out the layer's own vibrations and the entropy of its arrangements.", "°C": [200, 300, 400], "forward": {"rev-vdW-DF2_zero_point_change_to_the_top_eV": -0.07, "rev-vdW-DF2_prefactor_over_the_top_at_300_°C_per_s": "2.5e+11", "log10_rate_constant_per_s": {"rev-vdW-DF2": [9.7, 10.0, 10.2], "r²SCAN+rVV10": [10.3, 10.5, 10.6], "optB88-vdW": [8.9, 9.3, 9.6], "RPBE": [10.3, 10.5, 10.6], "range": [1.4, 1.2, 1.0], "range_without_RPBE": [1.4, 1.2, 1.0]}}, "backward": {"rev-vdW-DF2_zero_point_change_to_the_top_eV": -0.06, "rev-vdW-DF2_prefactor_over_the_top_at_300_°C_per_s": "4.4e+12", "log10_rate_constant_per_s": {"rev-vdW-DF2": [-2.9, -0.1, 1.8], "r²SCAN+rVV10": [-5.4, -2.2, 0.0], "optB88-vdW": [-3.0, -0.2, 1.7], "RPBE": [-1.5, 1.0, 2.7], "range": [3.9, 3.2, 2.7], "range_without_RPBE": [2.5, 2.1, 1.8]}}, "from_the_gas": {"about": "Of an ideal gas that is trapped at every collision, and then either leaves or takes this step, on 15 sites a nm². It assumes a free way to where the path begins, which may be a ready hole in the layer, so the real chance may be orders of magnitude lower.", "collisions_per_site_and_s_at_10_Pa": [9900.0, 9000.0, 8300.0], "log10_chance_per_collision_if_the_way_in_is_free": {"rev-vdW-DF2": [-2.0, -2.1, -2.2], "r²SCAN+rVV10": [-1.2, -1.5, -1.7], "optB88-vdW": [-1.7, -2.0, -2.1], "RPBE": [-7.5, -6.7, -6.1], "range": [6.3, 5.2, 4.4], "range_without_RPBE": [0.8, 0.6, 0.5]}}}, "in_rev-vdW-DF2": {"apart": {"SiH3Cl*": "it lies clear of the slab", "H*": "H to 1 Si", "SiH2Cl*": "Si to 1 Si"}, "along_the_path": {"before": {"eV_against_the_top_on_the_structures_mesh": -0.21, "parting_Si1–H4_Å": 1.49, "bonded": "no bond to the slab"}, "top": {"eV_against_the_top_on_the_structures_mesh": 0.0, "parting_Si1–H4_Å": 1.64, "bonded": "Si to 1 Si; H to 1 Si"}, "after": {"eV_against_the_top_on_the_structures_mesh": -1.46, "parting_Si1–H4_Å": 4.23, "bonded": "Si to 1 Si; H to 1 Si"}}, "at_the_top": {"bonds_to_the_slab_Å": {"Si1–Si(s)": [2.66], "H4–Si(s)": [1.86]}, "own_bonds_Å": {"Si1–H2": 1.5, "Si1–H3": 1.5, "Si1–H4": 1.64, "Si1–Cl5": 2.15}, "bader_charge_e": -0.27, "bader_charges_e": {"Si1": 2.29, "H2": -0.64, "H3": -0.64, "H4": -0.53, "Cl5": -0.75}, "work_function_eV": {"the_layer_alone": 4.23, "with_it": 4.72}, "wavenumbers_cm-1": "89i 37 50 103 189 310 401 638 714 743 821 866 1160 2087 2128", "to_the_nearest_spectators_Å": ["H3–H(l) 3.08", "Cl5–H(l) 3.12", "Cl5–H(l) 3.45"], "structure_Å": "Si1 0.00 0.00 2.36; H2 -1.46 0.27 2.19; H3 0.25 -1.18 3.24; H4 1.32 0.43 1.48; Cl5 0.46 1.67 3.64; Si(s) -0.09 -1.29 0.04; Si(s) 2.22 1.12 0.00; H(l) -0.62 -3.97 2.26; H(l) -1.95 2.88 2.07; H(l) 2.83 3.75 2.26"}}, "notes": ["The two faces' tops are bound in unlike ways, so their difference includes a change of path.", "In RPBE the reactant lies above the free molecule at this structure, so barriers and rates from that state mean little there."], "doubts": ["The barrier to getting through the layer from the gas has no estimate here, and may be what limits this step."], "run_times": ["a search for a fragment's layers with the learned potential PET-MAD (176 atoms): 6,573 s on 16 vCPUs (AMD EPYC).", "anneals by molecular dynamics, and relaxations with a learned potential, and not DFT (120 atoms): 118 s on one shared H100.", "relaxations with a learned potential, and not DFT (120 atoms): 1 s on one shared H100.", "rev-vdW-DF2 relaxation of a slab in our DFT code, 4 runs (120 atoms): 216 to 423 s each on 16 vCPUs (AMD EPYC).", "rev-vdW-DF2 single point on a slab in our DFT code, with a search for lower electronic states, 3 runs (120 to 125 atoms): 105 to 474 s each on 16 vCPUs (AMD EPYC, Intel Xeon).", "a search for a fragment's poses with the learned potential PET-MAD (101 atoms): 316 s on 16 vCPUs (Intel Xeon).", "a search for a step's saddles with the learned potential PET-MAD, 3 runs (101 to 125 atoms): 1,327 to 2,446 s each on 16 vCPUs (AMD EPYC, Intel Xeon).", "a search for a fragment's poses among spectators with the learned potential PET-MAD (125 atoms): 261 s on 16 vCPUs (AMD EPYC).", "rev-vdW-DF2 search for a saddle and its ends in our DFT code, with the learned potential PET-MAD choosing the steps, 3 runs (125 atoms): 1,171 to 1,463 s each on 16 vCPUs (AMD EPYC, Intel Xeon).", "r²SCAN+rVV10 single point on a slab in our DFT code, with a search for lower electronic states, 2 runs (120 to 125 atoms): 239 to 477 s each on 16 vCPUs (AMD EPYC, Intel Xeon).", "optB88-vdW single point on a slab in our DFT code, with a search for lower electronic states, 2 runs (120 to 125 atoms): 70 to 109 s each on 16 vCPUs (AMD EPYC, Intel Xeon).", "RPBE single point on a slab in our DFT code, with a search for lower electronic states, 2 runs (120 to 125 atoms): 45 to 112 s each on 16 vCPUs (AMD EPYC, Intel Xeon).", "rev-vdW-DF2 force constants of an adsorbate by finite differences in our DFT code (125 atoms): 661 s on 16 vCPUs (AMD EPYC)."]}